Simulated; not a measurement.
{"formula": "Bi2O3", "space_group": "P2_1/c", "property": "point defect", "of": {"defect": "N on O's site", "site": ["O", "4e", 0.2771, 0.1964, 0.2086]}, "method": {"name": "HSE06 supercell at one k-point, with the atoms held where r²SCAN left them after a search in PBEsol, and corrected for its size", "program": "VASP 6.6.1, with our DFT code for the band gap and the permittivities, and pydefect 0.10.1 for the correction", "known_error": "Only two deep acceptors' levels were checked, which were 0.06 and 0.13 eV deeper than measured."}, "notes": ["In such a compound of Bi, HSE06's gap may be too wide as well as too narrow, and the levels' depths err with it.", "The remaining notes are on the crystal's structure and ground state.", "With spin–orbit coupling a gap in r²SCAN is usually too narrow, so it needn't be nearer the real one than the gap without."], "caution": "Some of these results are doubtful; see the notes after them.", "values": {"host_band_gap_eV": 3.37, "stable_charges": null, "transition_levels": [{"charges": "+3/+2", "above_valence_band_eV": 1.01, "below_conduction_band_eV": 2.36}, {"charges": "+2/-1", "above_valence_band_eV": null, "below_conduction_band_eV": null}]}, "structure": {"cell": {"a": 5.869, "b": 8.224, "c": 7.514, "beta": 112.92}, "sites": [["Bi", "4e", 0.0239, 0.1822, 0.3624], ["Bi", "4e", 0.4588, 0.5418, 0.723], ["O", "4e", 0.2321, 0.5287, 0.991], ["O", "4e", 0.265, 0.5478, 0.373], ["O", "4e", 0.2771, 0.1964, 0.2086]], "relaxed_in": "r²SCAN", "starting_structure": "a measured one from the Crystallography Open Database"}, "ground_state": {"method": "r²SCAN", "program": "our DFT code", "energy_above_hull_meV_per_atom": 0, "magnetic_order": "none"}, "notes_on_the_results": {"notes": ["Charges from +3 to −1 were calculated, in a supercell of 60 atoms whose images lie 10.1 Å apart. There, at one mean-value k-point, away from Γ, VASP relaxed 17 defect structures with PBEsol, and then, with r²SCAN, the best at each charge that the defect held. A relaxation stops, often at its first step in the second functional, once it is predicted to gain under 4 meV more in the first or 8 meV in the second, and that gain is counted. One that runs out of steps may have up to 50 meV left. The size correction (after Kumagai and Oba) uses a static permittivity of 22 to 42 by axis. Of three sites it is on the one that is lowest at a charge of −1, by 0.03 and 0.13 eV in PBEsol. Its other charges were started only there, and on another site its levels may differ.", "VASP then ran HSE06 on six of the defect's structures and on the perfect cell, with the atoms held. Those are the states that were stable in r²SCAN or might become so, and the hybrid hasn't tested any other charge. The valence-band top is the perfect cell's highest level, moved by r²SCAN's step from its k-point to the true top, and the gap of 3.4 eV is HSE06's by our DFT code. These values leave out spin–orbit coupling, which narrows the ground state's gap by 0.28 eV.", "The study in r²SCAN has these doubts. The closed shell at a charge of +1 came out unstable beside a stable open one, from whose structure it wasn't started. So a lower form or spin of it may have been missed, and its energy and levels aren't settled. The hybrid ran only on its structures, so a level beside a charge of +1 isn't settled here either.", "As the Fermi level rises through the gap, the defect's charge seems to go from +3 to +2, then −1. (+3/+2) lies 1.01 eV above the valence-band top and 2.36 eV below the conduction-band bottom. (+2/−1) isn't settled, and came out 1.05 eV above the valence-band top and 2.32 eV below the conduction-band bottom. It takes more than one electron at once (negative U), and there the charge +1 lies 0.47 eV higher and 0 lies 0.15 eV higher.", "Counting from the valence-band top, the study from r²SCAN's energies, in the same gap, has (+3/0) at 0.95 eV; (0/−1) at 0.96 eV. Not all of that study's levels are settled.", "At a charge of −1, it has 4 Bi at 2.21 to 2.45 Å, where O had 4 Bi at 2.21 to 2.64 Å. At a charge of +2, with one unpaired electron and 86% of the atoms' spin on one N and one O, it has 1 O at 1.30 Å and 1 Bi at 2.20 Å, where O had 4 Bi at 2.21 to 2.64 Å, and lies 1.8 Å off the site. At a charge of +3, with two unpaired electrons and 76% of the atoms' spin on one N and one O, it has 1 O at 1.24 Å and 1 Bi at 2.31 Å, where O had 4 Bi at 2.21 to 2.64 Å, and lies 2.0 Å off the site.", "At a charge of +2, HSE06 leaves a force of 0.7 eV/Å, net of any in the perfect cell, on an atom, so that state might gain up to some tenths of an eV by relaxing.", "No charge more positive than +3 was calculated, though it may reach one, so a level may be missing. Each charge's spin was chosen in PBEsol, at a k-point that splits degenerate levels, so a higher one may be the true one. At a charge of +3 it has moved so far that it is really an interstitial beside a vacancy. Only the nearest neighbours are listed, so longer bonds may be left out.", "The remaining notes are on the crystal's structure and ground state.", "Without spin–orbit coupling, a wide gap in r²SCAN of an oxide of Bi is typically within about 10% of the measured edge of absorption."]}, "run_times": {"this_property": ["Our DFT code, r²SCAN single point (20 atoms, 36 k-points): 8 s on 4 vCPUs (Intel Xeon).", "Our DFT code, HSE06 single point with band energies (20 atoms, 36 k-points, bands at 4 k-points): 87 s on 16 vCPUs (AMD EPYC).", "Our DFT code, r²SCAN single point with band energies (20 atoms, 60 k-points, bands at 4 k-points): 14 s on 4 vCPUs (Intel Xeon).", "Our DFT code, r²SCAN DFPT Γ-point phonons, permittivity and Born charges with their ground state (20 atoms, 48 k-points, 48-point k-mesh for the density and further k-points of its own for the field's response): 55 s on 16 vCPUs (AMD EPYC).", "pydefect, finite-size charge corrections, 28 runs: 2 to 4 s each on 4 vCPUs, summing to 70 s.", "Its runs, timed or not, include those on the perfect crystal, and the semilocal search for the defect's structures."]}}